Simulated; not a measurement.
{"material": "amorphous SiO₂/largely crystalline HfO₂ with an oxide layer of 75% Dy and 25% Al", "family": "dipole layers between amorphous silica and largely crystalline hafnia", "design": {"dopant": "Dy", "codopant": "Al", "share": 25}, "added_cations_1e14_per_cm2": {"Al": 1.81, "Dy": 5.44}, "method": "Learned potentials made this structure. NEP89 quenched the two films, and PET-MAD relaxed them, and then, with every mass set to 25 u, melted the middle of the stack at 5000 K, held it at 3200 K for 4.5 ps, cooled it to 1400 K in 9 ps and then to 100 K, and relaxed it. r²SCAN in our DFT code at 500 eV (PAW, Γ point, dipole correction) then relaxed it for up to 12 steps, towards 0.12 eV/Å. Atoms tagged 0 stayed where the potentials put them, and those tagged 2 moved as one body. The undoped stacks' and crystalline oxides' values were calculated beforehand in our DFT code, with the same PAW files. A threshold shift is the vacuum step of a blank, which is the same stack with a layer of HfO₂, less this stack's. The learned potential is poor for open 4f shells, so it melted Y in place of Dy, and only the DFT relaxation tells the two apart. There Dy is trivalent, with its 4f electrons held in the core, so their levels are left out of the gap.", "check_against_measurements": "This method missed its check: for six elements, differences between mean shifts were 0.32 V off, where 0.25 was allowed and predicting no change gives 0.44. That supports a large change's direction, and not its size. The other quantities are unchecked. Measured with Al alone, in other stacks: +40 mV for each 10¹⁴/cm² (Suarez-Segovia et al., IEEE Electron Device Letters), and +0.12 V for 0.56 nm of its oxide (Zheng et al., IEEE Transactions on Electron Devices, 2022). Measured with Dy alone, in other stacks: about −0.25 V from a 1 nm cap, of which an unknown share reached the interface (Van Elshocht et al., Journal of Vacuum Science and Technology B 27, 209, 2009).", "limits": "There is no silicon channel, gate metal or fixed charge, and the layer was put at the interface by hand. The potentials have no explicit long-range electrostatics. PET-MAD's energies favour large dipoles more than r²SCAN's do, so it probably exaggerates differences between layers. The slab's free faces can set its gap. The melt's height is fixed by an assumed volume for each oxide, which the added thickness mostly repeats.", "note": "This is one small glass. Its step scatters from glass to glass by 0.6 to 1.2 V, depending on the layer, so only the mean of many is a prediction. A state's shares are as our DFT code divides it among the atoms, and another division would give other shares.", "caution": "Some of these results are doubtful; see the notes after them.", "zero_of_the_shifts": "The blank only adds HfO₂ to HfO₂, which should shift nothing, yet its vacuum step lies 0.26 ± 0.05 V from that of the stack with no layer, for an unknown cause. So the zero of these shifts is unsure by about that much, and those from the blank were mostly more negative than the measured ones.", "threshold_shift_of_all_cells_V": {"mean": -0.287, "standard_error": 0.082, "cells": 128, "mean_from_the_stack_with_no_layer": -0.023}, "r2SCAN": {"vacuum_step_hafnia_less_silica_eV": -2.008, "slab_gap_eV": 4.007, "highest_filled_state_shares": {"Si": 0.0, "O": 0.94, "Hf": 0.04, "Dy": 0.02, "Al": 0.0}, "lowest_empty_state_shares": {"Si": 0.0, "O": 0.38, "Hf": 0.62, "Dy": 0.0, "Al": 0.0}, "threshold_shift_V": -0.014, "largest_force_left_eV_per_angstrom": 0.112, "dopants": {"Al": {"effective_coordination_number": 3.92, "oxygen_bond_angstrom": 1.799, "share_of_its_oxygens_on_Si": 0.62, "share_of_its_oxygens_on_Hf": 0.38}, "Dy": {"effective_coordination_number": 4.96, "oxygen_bond_angstrom": 2.253, "share_of_its_oxygens_on_Si": 0.39, "share_of_its_oxygens_on_Hf": 0.68}}, "Si_O_Si_bridges": 41, "oxygens_on_one_Si": 14, "O_O_bonds": 0}, "structure_from_the_learned_potentials": {"cell_angstrom": [10.5, 10.5, 29.0], "elements": "Si O Si O Si O Si Si O O O Si O Si O O O Si O O O O Si O Si O O O O Si O O O O O O Si Si Si Si Si O O O O O Si O O O O O O O O O Si O O O Si Si O O O Si O Si O O Si Si O O Hf Hf O O Hf O Hf O O O O Hf Hf O Hf O Hf O O Hf O O O O O Hf O Hf O O O O Hf O O O O Hf O O Hf O O Hf Hf O O Hf O Hf Hf O Hf O O O Hf O O O Hf O O O O O O Hf Hf O O Dy O Dy O Al O O O Al Dy O O O O O Dy O Dy Dy", "tags": "01010000111111011111110110011001001011101000011110000010000101001101001012122112212112211222111221112121111122121111221112221212122122122212122211111111111111111111", "positions_angstrom": [[3.743, 9.258, 7.26], [4.927, 2.859, 11.2], [0.996, 9.025, 6.418], [3.257, 1.199, 12.561], [5.669, 6.847, 7.426], [3.729, 0.395, 7.473], [1.188, 6.043, 6.099], [9.689, 3.949, 5.867], [6.505, 7.127, 13.279], [1.226, 7.574, 13.053], [5.65, 4.776, 9.726], [8.683, 0.422, 9.1], [1.509, 7.923, 10.409], [1.573, 4.085, 10.71], [6.398, 7.084, 8.851], [4.886, 6.723, 11.219], [3.067, 3.47, 14.121], [4.886, 7.032, 12.82], [0.287, 4.311, 9.766], [8.632, 9.269, 9.229], [4.213, 5.788, 13.611], [1.322, 2.572, 11.516], [3.985, 4.706, 6.22], [7.481, 6.593, 10.932], [3.866, 2.089, 13.822], [5.349, 4.508, 5.294], [6.988, 3.467, 7.128], [9.006, 0.854, 10.666], [3.778, 1.178, 15.185], [10.188, 5.199, 8.533], [9.614, 4.097, 7.494], [0.831, 0.335, 12.63], [8.946, 6.193, 8.817], [3.477, 3.138, 6.458], [1.596, 5.428, 11.622], [4.702, 2.614, 8.54], [3.723, 4.835, 14.838], [7.52, 8.434, 13.43], [4.566, 3.58, 9.818], [4.295, 1.884, 7.156], [6.172, 2.735, 12.238], [2.595, 9.152, 6.11], [4.532, 5.652, 7.47], [8.241, 4.316, 5.162], [0.747, 9.041, 8.029], [2.977, 3.963, 9.927], [0.964, 6.964, 11.614], [4.25, 8.441, 13.138], [9.868, 6.907, 11.253], [8.18, 1.117, 6.124], [0.695, 7.567, 5.751], [9.844, 1.242, 8.133], [0.072, 10.287, 5.93], [0.232, 5.026, 5.281], [2.0, 0.033, 10.23], [2.716, 5.594, 5.695], [6.854, 4.629, 5.976], [5.634, 1.477, 6.343], [7.288, 1.22, 8.534], [7.135, 3.987, 12.332], [9.772, 1.103, 6.482], [8.147, 0.464, 12.002], [5.046, 8.304, 6.923], [3.22, 8.6, 8.653], [8.894, 7.692, 13.813], [6.071, 6.249, 10.224], [6.85, 6.189, 6.486], [1.814, 9.072, 9.342], [0.929, 5.877, 7.71], [10.278, 2.436, 5.683], [1.932, 0.926, 11.611], [7.044, 1.832, 7.038], [6.894, 1.626, 19.73], [2.967, 3.101, 21.825], [5.491, 1.111, 18.276], [1.718, 6.593, 23.412], [5.821, 4.848, 23.836], [9.436, 6.497, 18.05], [2.605, 10.082, 19.703], [0.571, 4.844, 23.838], [1.718, 3.095, 23.412], [4.084, 1.258, 20.184], [8.216, 3.095, 21.826], [9.851, 3.983, 13.504], [9.562, 3.135, 18.161], [9.63, 8.343, 22.308], [6.968, 3.096, 23.412], [1.246, 7.134, 17.257], [2.94, 2.998, 19.623], [0.574, 8.344, 23.832], [4.38, 8.347, 22.307], [5.495, 10.097, 22.022], [4.043, 4.818, 20.163], [2.151, 0.74, 16.36], [9.339, 4.877, 20.264], [0.573, 1.346, 23.835], [8.215, 6.598, 21.825], [9.392, 1.39, 20.254], [1.641, 4.855, 19.26], [5.093, 8.408, 18.129], [3.014, 4.849, 23.784], [8.148, 6.437, 19.557], [0.244, 6.592, 22.022], [0.635, 1.554, 15.265], [3.999, 8.381, 20.039], [1.12, 10.259, 17.954], [7.956, 10.3, 19.809], [8.99, 8.397, 19.881], [0.246, 3.096, 22.022], [2.965, 10.095, 21.824], [9.055, 10.493, 18.14], [9.631, 4.844, 22.309], [1.546, 1.355, 20.038], [4.392, 2.876, 18.239], [10.499, 2.182, 13.494], [9.716, 9.034, 16.155], [8.265, 1.349, 23.783], [1.717, 10.094, 23.409], [10.336, 8.44, 17.935], [2.134, 9.562, 15.367], [3.662, 10.386, 17.964], [9.631, 1.346, 22.308], [5.823, 1.346, 23.837], [6.967, 6.596, 23.411], [8.214, 3.19, 19.7], [3.015, 8.346, 23.782], [2.575, 6.602, 19.789], [3.015, 1.347, 23.777], [6.179, 9.752, 19.271], [8.262, 4.847, 23.78], [4.38, 4.847, 22.308], [7.042, 4.661, 19.181], [8.266, 8.346, 23.784], [8.215, 10.097, 21.826], [0.117, 1.442, 18.616], [5.494, 3.096, 22.023], [2.966, 6.596, 21.825], [5.824, 8.348, 23.835], [6.872, 1.738, 17.044], [0.242, 10.095, 22.022], [6.475, 7.044, 18.482], [4.383, 1.346, 22.306], [6.969, 10.096, 23.413], [5.494, 6.598, 22.021], [2.446, 5.476, 15.68], [7.842, 0.065, 16.133], [5.428, 2.404, 13.662], [8.525, 5.607, 12.707], [6.857, 9.494, 14.446], [2.834, 6.937, 16.568], [1.417, 8.307, 19.665], [5.896, 9.837, 16.846], [3.709, 6.573, 18.142], [8.699, 7.534, 9.913], [5.236, 4.907, 18.014], [1.683, 2.504, 17.74], [4.893, 4.654, 15.91], [8.9, 0.952, 13.406], [6.792, 1.285, 11.863], [7.87, 9.35, 12.082], [0.33, 9.084, 14.169], [4.223, 7.923, 16.24], [0.482, 4.846, 17.509], [4.577, 9.529, 14.899]]}, "structure_after_r2SCAN": {"cell_angstrom": [10.5, 10.5, 29.0], "elements": "Si O Si O Si O Si Si O O O Si O Si O O O Si O O O O Si O Si O O O O Si O O O O O O Si Si Si Si Si O O O O O Si O O O O O O O O O Si O O O Si Si O O O Si O Si O O Si Si O O Hf Hf O O Hf O Hf O O O O Hf Hf O Hf O Hf O O Hf O O O O O Hf O Hf O O O O Hf O O O O Hf O O Hf O O Hf Hf O O Hf O Hf Hf O Hf O O O Hf O O O Hf O O O O O O Hf Hf O O Dy O Dy O Al O O O Al Dy O O O O O Dy O Dy Dy", "tags": "01010000111111011111110110011001001011101000011110000010000101001101001012122112212112211222111221112121111122121111221112221212122122122212122211111111111111111111", "positions_angstrom": [[3.743, 9.258, 7.26], [4.694, 2.967, 11.22], [0.996, 9.025, 6.418], [3.104, 1.203, 12.607], [5.669, 6.847, 7.426], [3.729, 0.395, 7.473], [1.188, 6.043, 6.099], [9.689, 3.949, 5.867], [6.138, 7.268, 13.124], [1.009, 7.612, 13.086], [5.647, 4.757, 9.718], [8.672, 0.431, 9.077], [1.466, 7.977, 10.441], [1.553, 4.162, 10.665], [6.398, 7.084, 8.851], [4.725, 6.798, 10.994], [2.874, 3.702, 13.806], [4.573, 7.251, 12.548], [0.235, 4.31, 9.767], [8.625, 9.287, 9.215], [3.753, 6.098, 13.319], [1.317, 2.638, 11.432], [3.985, 4.706, 6.22], [7.392, 6.634, 10.92], [3.665, 2.302, 13.741], [5.349, 4.508, 5.294], [6.988, 3.467, 7.128], [8.904, 0.912, 10.648], [3.468, 1.521, 15.156], [10.188, 5.199, 8.533], [9.614, 4.097, 7.494], [0.621, 0.44, 12.461], [8.946, 6.193, 8.817], [3.477, 3.138, 6.458], [1.538, 5.502, 11.575], [4.702, 2.614, 8.54], [3.364, 5.119, 14.544], [7.188, 8.52, 13.283], [4.487, 3.632, 9.77], [4.295, 1.884, 7.156], [5.988, 2.81, 12.197], [2.595, 9.152, 6.11], [4.532, 5.652, 7.47], [8.241, 4.316, 5.162], [0.747, 9.041, 8.029], [2.916, 4.08, 9.799], [0.862, 7.017, 11.619], [3.965, 8.7, 12.698], [9.776, 6.979, 11.231], [8.18, 1.117, 6.124], [0.695, 7.567, 5.751], [9.844, 1.242, 8.133], [0.072, 10.287, 5.93], [0.232, 5.026, 5.281], [1.976, 0.064, 10.192], [2.716, 5.594, 5.695], [6.854, 4.629, 5.976], [5.634, 1.477, 6.343], [7.288, 1.22, 8.534], [6.944, 4.058, 12.33], [9.772, 1.103, 6.482], [7.925, 0.523, 11.895], [5.046, 8.304, 6.923], [3.22, 8.6, 8.653], [8.536, 7.751, 13.722], [6.004, 6.253, 10.189], [6.85, 6.189, 6.486], [1.81, 9.082, 9.34], [0.929, 5.877, 7.71], [10.278, 2.436, 5.683], [1.837, 0.979, 11.549], [7.044, 1.832, 7.038], [6.33, 2.016, 19.33], [2.337, 3.497, 21.422], [4.995, 1.519, 17.819], [1.088, 6.989, 23.009], [5.192, 5.243, 23.432], [8.928, 6.874, 17.671], [2.043, 10.456, 19.333], [-0.058, 5.24, 23.435], [1.089, 3.491, 23.009], [3.482, 1.639, 19.784], [7.586, 3.49, 21.423], [9.729, 4.116, 13.258], [9.058, 3.54, 17.756], [9.0, 8.739, 21.904], [6.338, 3.491, 23.009], [0.691, 7.541, 16.664], [2.374, 3.36, 19.201], [-0.056, 8.74, 23.429], [3.751, 8.743, 21.904], [4.866, 10.493, 21.619], [3.452, 5.228, 19.755], [1.745, 0.994, 16.099], [8.747, 5.257, 19.87], [-0.056, 1.742, 23.432], [7.586, 6.994, 21.422], [8.819, 1.787, 19.834], [1.072, 5.278, 18.824], [4.555, 8.821, 17.719], [2.385, 5.245, 23.381], [7.601, 6.828, 19.153], [-0.386, 6.988, 21.619], [0.274, 1.866, 15.024], [3.426, 8.769, 19.667], [0.602, 10.616, 17.626], [7.398, 10.69, 19.396], [8.439, 8.781, 19.511], [-0.384, 3.492, 21.618], [2.335, 10.49, 21.421], [8.532, 10.854, 17.746], [9.001, 5.239, 21.906], [0.957, 1.731, 19.668], [3.876, 3.272, 17.864], [10.243, 2.286, 13.22], [9.243, 9.453, 15.79], [7.636, 1.745, 23.38], [1.087, 10.49, 23.006], [9.825, 8.788, 17.563], [1.754, 9.885, 15.025], [3.148, 10.698, 17.62], [9.001, 1.742, 21.905], [5.193, 1.741, 23.434], [6.337, 6.992, 23.008], [7.66, 3.578, 19.264], [2.386, 8.741, 23.379], [2.04, 6.969, 19.39], [2.385, 1.743, 23.374], [5.617, 10.162, 18.867], [7.632, 5.242, 23.377], [3.751, 5.243, 21.905], [6.514, 5.054, 18.715], [7.636, 8.742, 23.381], [7.585, 10.493, 21.423], [-0.426, 1.828, 18.214], [4.865, 3.492, 21.62], [2.336, 6.992, 21.422], [5.194, 8.744, 23.432], [6.446, 2.133, 16.686], [-0.388, 10.49, 21.619], [5.927, 7.454, 18.116], [3.753, 1.741, 21.903], [6.339, 10.492, 23.01], [4.865, 6.994, 21.618], [2.071, 5.696, 15.406], [7.408, 0.464, 15.71], [5.265, 2.414, 13.622], [8.356, 5.703, 12.666], [6.48, 9.642, 14.188], [2.334, 7.306, 16.112], [0.848, 8.635, 19.211], [5.403, 10.242, 16.434], [3.151, 7.02, 17.729], [8.636, 7.548, 9.868], [4.68, 5.325, 17.655], [1.2, 2.877, 17.416], [4.586, 4.977, 15.55], [8.633, 1.006, 13.322], [6.6, 1.384, 11.712], [7.665, 9.415, 11.95], [-0.063, 9.233, 13.926], [3.776, 8.245, 15.792], [-0.028, 5.221, 17.057], [4.166, 9.85, 14.462]]}, "notes_on_the_results": {"known_limit": "Where our DFT code holds a lanthanide's 4f shell in the core, it uses pslibrary's PAW files with an added f projector. That projector was set by agreement with VASP, so a repeat in VASP isn't wholly independent. "}, "run_times": ["melt and quench of 2 cells with the learned potential PET-MAD, 64 runs (164 atoms): 2,226 to 5,604 s each on 4 vCPUs (AMD EPYC, Intel Xeon).", "r²SCAN relaxation in our DFT code, 128 runs (164 atoms): 126 to 999 s each on 16 vCPUs (AMD EPYC, Intel Xeon).", "HSE06 single point in our DFT code, 4 runs (164 atoms): 630 to 1,630 s each on 16 vCPUs (AMD EPYC, Intel Xeon)."]}